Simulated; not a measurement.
{"formula": "Li2USnCl8", "space_group": "P-1", "property": "magnetic ground state among collinear orders", "method": {"name": "r²SCAN+U (U = 1 eV on uranium)", "program": "dft", "known_error": "On oxides and halides of Ce and uranium we have tested it on only two measured magnets, which are too few to give its error."}, "notes": ["The moments are spins alone, and a site's is that within a sphere whose radius is about 0.4 of its atom's shortest bond.", "The values with spin–orbit coupling rest on a further run, with no atom moved and the spins started along c. All the others leave it out. A small change in an actinide's spin doesn't show that the coupling matters little.", "The moments on uranium are the spins alone, without the orbital moment, which opposes the spin and is usually as large or larger. The real moments on uranium, and their order, may be quite different, or they may vanish.", "In our tests on UO₂, CeO₂ and CeF₃, the gap in r²SCAN+U was about 1 to 3 eV too narrow (against the measured gaps in Chen and Kaltsoyannis, J. Phys. Chem. C 126, 11426, 2022; Lukens et al., Chemical Science, 2023; and Itoh et al., Journal of Luminescence, 2009)."], "caution": "Some of these results are doubtful; see the notes after them.", "values": {"magnetic_order": "ferromagnetic", "kind_of_order_is_decided_in_this_method": false, "net_moment_μB_per_formula_unit": 2.0, "magnetisation_T": 0.068, "site_moments_μB": {"U": 1.87}, "with_spin_orbit": {"sizes_of_spin_moments_μB": {"U": 1.76}, "net_spin_moment_μB_per_formula_unit": 1.9}, "without_it_on_the_same_k_points": {"sizes_of_spin_moments_μB": {"U": 1.87}, "net_spin_moment_μB_per_formula_unit": 2.0}, "list_of_orders": [{"order": "spins opposed in none of the U–U pairs at 6.46 Å, none at 6.64 Å and all at 8.52 Å", "energy_meV_per_magnetic_atom": -0.1}, {"order": "parallel spins", "energy_meV_per_magnetic_atom": 0}, {"order": "spins opposed in all of the U–U pairs at 6.46 Å, none at 6.64 Å and all at 8.52 Å", "energy_meV_per_magnetic_atom": 0.1}, {"order": "spins opposed in none of the U–U pairs at 6.46 Å, all at 6.64 Å and all at 8.52 Å", "energy_meV_per_magnetic_atom": 0.1}]}, "structure": {"cell": {"a": 6.456, "b": 6.639, "c": 8.515, "alpha": 107.36, "beta": 90.18, "gamma": 101.28}, "sites": [["Li", "2i", 0.4523, 0.6398, 0.6715], ["U", "1a", 0, 0, 0], ["Sn", "1b", 0, 0, 0.5], ["Cl", "2i", 0.1114, 0.7726, 0.1783], ["Cl", "2i", 0.1132, 0.7555, 0.7086], ["Cl", "2i", 0.3739, 0.2494, 0.0598], ["Cl", "2i", 0.3992, 0.2645, 0.5533]], "relaxed_in": "r²SCAN+U (U = 1 eV on uranium)", "starting_structure": "a calculated one from the Alexandria database"}, "ground_state": {"method": "r²SCAN+U", "program": "dft", "energy_above_hull_meV_per_atom": 36}, "notes_on_the_results": {"notes": ["By their coarse meshes of k-points, the list's energies can be several meV off.", "The lowest orders that were compared lie within 1 meV per magnetic atom of each other, so in this method the crystal would order only below about 10 K, if at all, unless other pairs of spins couple more strongly.", "The magnetic order is undecided, since the lowest states are too close to rank with confidence. One of them has opposed spins and no net moment, and the values are for another.", "No state is clearly lower than this one, of those found from nine collinear starts. The list's distances and energies, per U, are from rougher runs with fewer k-points, on the structure relaxed from parallel spins. With the full k-points, and relaxed only where that promised a gain, the best other state lies 0.1 meV per U lower. That is so slight that parallel spins are shown by convention. The gap depends on the order: in r²SCAN+U and on the same k-points, another state, with opposed spins and no net moment, has a gap that is 0.08 eV wider. The list leaves out further states, from +0.1 up.", "The electrons with a U may settle in several states, and this is the lowest that a search found in this cell. A run that starts from free atoms' orbitals, with high parallel spins, ends instead in another insulating state. That lies 7 meV per atom above the lowest state that a search of the orbitals finds, with both on a starting guess that a learned potential had relaxed and DFT hadn't."]}}